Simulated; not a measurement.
{"material": "amorphous C₆₀H₂₃Si₉O₈ at 2.259 g/cm³", "nominal_atomic_percent": {"C": 60.0, "H": 23.0, "O": 8.0, "Si": 9.0}, "how_its_cells_were_made": "Learned potentials (NEPs) cooled 6 melts of about 122 atoms (starting temperature 4000 K) at 8.8 to 35 K/ps, at the stated density. Of several coolings of each, the amorphous one of lowest energy was annealed by the learned potential PET-MAD. The amorphous ones were 5 from NEP89. VASP, in r²SCAN+rVV10 without spin, then relaxed each glass's atoms at 0 K. Springs hindered gas molecules from forming while it was hot, and O from bonding to C or H. The density is an input. So fast a quench leaves far more dangling bonds than a real film has, and the composition may really crystallise or unmix.", "remarks": ["Some of these results are doubtful; see the notes after them."], "cell": "Number 5 of 5. One cell's values scatter about the glass's.", "atoms_in_the_cell": {"C": 73, "H": 28, "O": 9, "Si": 11}, "structure": {"method": "A learned potential's quench, last relaxed in r²SCAN+rVV10 by our DFT code.", "cubic_cell_side_angstrom": 9.994, "positions_angstrom": {"C": [[1.79, 8.77, 4.04], [6.15, 7.34, 6.39], [6.97, 0.47, 3.98], [4.24, 6.91, 8.06], [2.21, 1.12, 5.63], [7.48, 6.88, 6.24], [8.0, 6.74, 4.9], [6.27, 1.11, 6.7], [7.3, 7.16, 3.76], [9.08, 9.5, 4.69], [8.09, 7.48, 2.49], [6.48, 2.15, 8.99], [5.16, 4.46, 2.27], [3.91, 8.1, 5.24], [8.35, 9.08, 2.39], [7.81, 6.82, 1.12], [7.17, 9.98, 2.68], [3.39, 3.91, 8.89], [5.13, 7.61, 2.67], [2.97, 4.95, 1.0], [1.28, 6.45, 4.24], [4.29, 1.47, 8.59], [1.98, 9.88, 6.28], [2.87, 3.76, 5.12], [8.4, 6.65, 7.41], [5.91, 1.33, 4.32], [5.93, 7.48, 3.88], [3.18, 5.32, 3.31], [0.4, 6.89, 0.36], [4.95, 1.58, 3.34], [2.52, 9.91, 7.55], [3.08, 7.77, 1.52], [7.83, 0.08, 5.02], [4.04, 7.27, 0.64], [5.33, 7.58, 5.2], [3.9, 6.42, 9.41], [4.36, 2.97, 8.89], [8.01, 6.83, 8.72], [0.82, 8.95, 2.95], [7.17, 3.87, 3.51], [3.36, 1.11, 7.55], [3.78, 4.83, 2.13], [3.18, 8.43, 3.97], [3.9, 0.58, 9.84], [6.49, 7.11, 0.45], [7.38, 0.25, 6.36], [3.75, 7.99, 2.77], [3.88, 1.24, 1.2], [5.66, 7.49, 7.88], [3.1, 1.84, 6.46], [3.49, 5.16, 9.65], [3.68, 4.92, 4.64], [1.31, 8.86, 5.49], [1.93, 5.89, 3.18], [6.64, 7.09, 9.04], [5.07, 3.18, 5.8], [5.78, 4.43, 6.12], [1.69, 1.68, 4.52], [5.34, 7.31, 1.26], [5.78, 4.32, 3.48], [9.43, 9.22, 7.06], [9.51, 9.28, 3.32], [9.89, 9.13, 5.75], [8.18, 9.69, 7.36], [5.77, 1.87, 5.65], [5.71, 3.23, 9.24], [3.62, 3.03, 5.97], [1.79, 3.13, 4.37], [5.08, 1.05, 2.07], [5.79, 1.13, 8.18], [8.85, 7.14, 0.03], [5.12, 4.42, 4.76], [6.22, 0.32, 1.72]], "H": [[2.39, 3.62, 8.6], [5.52, 8.57, 8.02], [6.01, 0.13, 8.54], [0.96, 6.84, 9.41], [6.86, 4.37, 6.17], [3.83, 8.85, 6.01], [6.06, 4.18, 9.61], [4.07, 2.15, 3.58], [8.81, 8.24, 9.92], [8.66, 9.27, 1.35], [1.87, 3.42, 3.32], [3.53, 7.7, 7.8], [9.1, 7.1, 2.71], [3.56, 5.74, 5.35], [7.52, 3.77, 4.53], [7.86, 9.68, 8.38], [0.09, 8.9, 7.87], [3.66, 2.31, 1.1], [3.03, 0.86, 1.79], [4.05, 6.09, 7.36], [5.75, 4.25, 1.4], [5.36, 5.05, 6.89], [1.08, 1.14, 3.82], [7.81, 4.56, 2.98], [7.23, 2.9, 3.04], [7.85, 5.73, 1.3], [4.59, 9.72, 9.88], [6.33, 9.91, 0.72]], "O": [[8.67, 3.53, 8.64], [9.11, 1.01, 9.55], [0.71, 4.85, 7.76], [0.92, 2.36, 8.34], [0.01, 4.54, 1.79], [9.41, 2.59, 3.44], [8.19, 2.83, 1.12], [9.51, 3.0, 6.15], [0.79, 2.16, 1.12]], "Si": [[1.24, 5.56, 1.45], [9.95, 3.55, 4.67], [0.72, 1.41, 9.64], [9.64, 5.86, 4.79], [2.23, 9.77, 9.41], [2.0, 7.17, 5.82], [8.13, 2.32, 9.58], [9.94, 3.43, 7.66], [0.17, 6.2, 7.0], [1.39, 8.35, 1.17], [9.6, 2.99, 1.88]]}}, "density": {"method": "It's an input.", "g_per_cm3": 2.26}, "pressure": {"method": "The static pressure at that density, in r²SCAN+rVV10 by our DFT code.", "known_error": "It was within 1.5 GPa of VASP's in 19 films. It depends on the quench, and isn't a prediction of a deposited film's stress.", "gpa": 4.4}, "thermal_conductivity": {"method": "Calculated by the harmonic theory of Allen and Feldman, in r²SCAN+rVV10 without spin, by our plane-wave PAW DFT code. That relaxed the cell's atoms again at its volume, to 0.003 eV/Å, and found its force constants by perturbation theory, at 500 eV and the k-point (¼, ¼, ¼). They were interpolated to 4×4×4 wavevectors. The long-ranged forces of the Born charges are left out in this cell, and the levels there are smeared by 0.05 eV. A mode's diffusivity sums its couplings to the others by the heat flux, and we gave that sum's delta function a Gaussian's standard deviation of 2.3 meV, which is four spacings of the lower half of the modes. The modes have Bose–Einstein statistics, and the structure is frozen at every temperature. Anharmonicity, the long free paths of sound waves, any electrons' heat and a film's interfaces are left out.", "known_error": "It failed its check, and can read far too low. For 17 films of silicon nitride, silicon and carbon at room temperature, it gave a median 0.7 of the measured value, and 0.4 to 1.0 for eight in ten. It told them apart no better than one constant does. Hydrogenated silicon came out at a third of the measured value, and a bulk diamond-like carbon at under a tenth. Three carbon films read 0.8 to 1.5 at room temperature, and 0.4 to 0.9 at 100 K.", "cautions": ["Some of these results are doubtful; see the notes after them."], "at_300_k_w_per_m_k": 1.09, "along_x_y_and_z_at_300_k_w_per_m_k": [1.26, 0.578, 1.44], "by_temperature_w_per_m_k": {"100 K": 0.407, "150 K": 0.637, "200 K": 0.825, "250 K": 0.975, "300 K": 1.09, "400 K": 1.26, "500 K": 1.37, "600 K": 1.44}, "notes_on_the_results": {"cautions": ["In this cell, halving or doubling the Gaussian changes the value at 100 K by 11%.", "Its response to a field was very uneven, or off by over 10% by the program's estimate, so it was run again without the field."]}}, "notes_on_the_results": {"remarks": ["1 of the 6 melts ended with crystallites or stacked layers, and is left out."]}, "run_times": ["r²SCAN+rVV10 relaxation, perturbation theory with a field and Allen–Feldman sums in our DFT code (121 atoms): 666 s on 16 vCPUs (AMD EPYC).", "r²SCAN+rVV10 relaxation, perturbation theory and Allen–Feldman sums in our DFT code (121 atoms): 533 s on 16 vCPUs (AMD EPYC)."]}